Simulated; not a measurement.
{"material": "amorphous In₀.₇Si₀.₃O₁N₀.₄₃ on Ge", "family": "amorphous insulators on silicon, germanium and other cubic channels", "design": {"channel": "Ge", "host": "In", "guest": "Si", "share": 0.3, "nitrogen": 0.3}, "what": "one periodic stack of amorphous In₀.₇Si₀.₃O₁N₀.₄₃ and Ge(001), with two interfaces", "formula": "In42Ge88N30O70Si18", "method": "A stack is periodic, with two abrupt interfaces on Ge(001), and has no native oxide, interlayer, hydrogen or fixed charge. The insulator has just enough extra anions to take the electrons of the faces' cut bonds. The insulator was melted and quenched between the faces by the learned potential PET-MAD, with every mass set to 25 u, under restraints that keep the channel whole, its back bonds free of anions, the anions apart and the film unpolarised. Then r²SCAN relaxed it for up to about eight steps at one k-point, with the channel's inner planes held, and lined up the two sides by the potentials at their atoms. The insulator's edges are medians over 5 cells of the glass alone, which PET-MAD quenched and r²SCAN relaxed. They are from PBE0 with 1/ε∞ of exact exchange, in one snapshot of PET-MAD's zero-point and 300 K vibrations. The channel's edges are HSE06's at r²SCAN's lattice, with the valence edge raised as spin–orbit coupling raises r²SCAN's. The code is our DFT code, but for the channel's lattice and spin–orbit shift and the glass's ε∞, which are VASP's.", "check_against_measurements": {"summary": "This method failed its check, against internal photoemission from one group on 12 channels and photoemission from seven groups on silicon. Between channels, a change in the insulator's conduction edge over the channel's valence edge was 0.68 eV off (root mean square), where 0.5 was allowed and predicting no change gives 0.70. A change of insulator was 0.69 eV off for electrons, against 0.64, and 0.87 for holes, against 0.92. Without silica, both were about twice as far off as predicting no change. Against internal photoemission, the conduction edges of insulators other than silica lay 0.5 eV too low on silicon, on average, and 0.5 eV too high on germanium. Barriers for holes were 0.7 eV too high on average, and Al₂O₃'s and HfO₂'s on silicon 0.9 to 2.3 eV too high. Nine of the alloy channels weren't compared, SiGe among them. The channel's gap, which the barrier for electrons subtracts, is unchecked, as are the density, the permittivity and the bonds.", "properties": {}}, "caveats": ["The potential feels no long-range field, and it sets where the ions near the interface end up, and so the interface's dipole. Melting eight pairs again in r²SCAN moved their mean barriers by up to 0.7 eV, and the standard errors leave that out.", "A stack has a gap if r²SCAN gives it over 0.3 eV at its one k-point. The others are averaged in, and the mean is unsound if they are the majority.", "By our own rule, a cell is partly crystallised if its cations' strongest Bragg peak is over half a perfect crystal's. Glassy ones have 0.15 to 0.4 of it, and some lie between.", "The hybrid's gaps of these glasses can miss those of real films by about 2 eV either way. Silica's is 9.9 eV against a measured 8.9 (Afanas'ev and Stesmans, 2000)."], "this_stack": {"electron_barrier_ev": null, "hole_barrier_ev": null, "r2scan_gap_at_one_k_point_ev": 0.126}, "mean_of_all_stacks": {"electron_barrier_ev": null, "hole_barrier_ev": null, "percent_with_a_gap": 40.0}, "partly_crystallised": false, "strongest_bragg_peak_of_the_cations": 0.255, "mean_atom_of_the_channel_faces": {"bonds_to_insulator_anions": 2.062, "bonds_to_insulator_cations": 0.188, "bonds_along_the_face": 0.0, "share_with_under_four_bonds": 0.0}, "largest_force_left_ev_angstrom": 0.138, "quench_ps": 13.8, "structure_from_learned_potential": {"lattice_angstrom": [[11.361, 0.0, 0.0], [0.0, 11.361, 0.0], [0.0, 0.0, 33.528]], "sites_fractional": [["Ge", 0.0156, 0.0248, 0.427], ["Ge", 0.226, 0.2417, 0.4306], ["Ge", 0.0149, 0.5276, 0.4198], ["Ge", 0.2469, 0.7289, 0.4186], ["Ge", 0.5084, 0.025, 0.4223], ["Ge", 0.7332, 0.2287, 0.4212], ["Ge", 0.5062, 0.5059, 0.4389], ["Ge", 0.7112, 0.7293, 0.4336], ["Ge", 0.12, 0.3729, 0.3819], ["Ge", 0.3669, 0.1379, 0.383], ["Ge", 0.1265, 0.8786, 0.3834], ["Ge", 0.3827, 0.6067, 0.3807], ["Ge", 0.6203, 0.3833, 0.3845], ["Ge", 0.8784, 0.1231, 0.38], ["Ge", 0.6107, 0.8668, 0.3847], ["Ge", 0.8624, 0.6354, 0.384], ["Ge", 0.9994, 0.2495, 0.3387], ["Ge", 0.2503, 0.0027, 0.3405], ["Ge", 0.9966, 0.755, 0.3411], ["Ge", 0.2485, 0.4929, 0.3393], ["Ge", 0.5001, 0.2551, 0.3405], ["Ge", 0.7465, 0.9923, 0.3415], ["Ge", 0.496, 0.7429, 0.3394], ["Ge", 0.7485, 0.5007, 0.3405], ["Ge", 0.125, 0.125, 0.2965], ["Ge", 0.375, 0.375, 0.2965], ["Ge", 0.125, 0.625, 0.2965], ["Ge", 0.375, 0.875, 0.2965], ["Ge", 0.625, 0.125, 0.2965], ["Ge", 0.875, 0.375, 0.2965], ["Ge", 0.625, 0.625, 0.2965], ["Ge", 0.875, 0.875, 0.2965], ["Ge", 0.0, 0.0, 0.2541], ["Ge", 0.25, 0.25, 0.2541], ["Ge", 0.0, 0.5, 0.2541], ["Ge", 0.25, 0.75, 0.2541], ["Ge", 0.5, 0.0, 0.2541], ["Ge", 0.75, 0.25, 0.2541], ["Ge", 0.5, 0.5, 0.2541], ["Ge", 0.75, 0.75, 0.2541], ["Ge", 0.125, 0.375, 0.2118], ["Ge", 0.375, 0.125, 0.2118], ["Ge", 0.125, 0.875, 0.2118], ["Ge", 0.375, 0.625, 0.2118], ["Ge", 0.625, 0.375, 0.2118], ["Ge", 0.875, 0.125, 0.2118], ["Ge", 0.625, 0.875, 0.2118], ["Ge", 0.875, 0.625, 0.2118], ["Ge", 0.0, 0.25, 0.1694], ["Ge", 0.25, 0.0, 0.1694], ["Ge", 0.0, 0.75, 0.1694], ["Ge", 0.25, 0.5, 0.1694], ["Ge", 0.5, 0.25, 0.1694], ["Ge", 0.75, 0.0, 0.1694], ["Ge", 0.5, 0.75, 0.1694], ["Ge", 0.75, 0.5, 0.1694], ["Ge", 0.125, 0.125, 0.1271], ["Ge", 0.375, 0.375, 0.1271], ["Ge", 0.125, 0.625, 0.1271], ["Ge", 0.375, 0.875, 0.1271], ["Ge", 0.625, 0.125, 0.1271], ["Ge", 0.875, 0.375, 0.1271], ["Ge", 0.625, 0.625, 0.1271], ["Ge", 0.875, 0.875, 0.1271], ["Ge", 0.003, 0.9942, 0.0826], ["Ge", 0.252, 0.2421, 0.0867], ["Ge", 0.0039, 0.5015, 0.0826], ["Ge", 0.253, 0.7394, 0.081], ["Ge", 0.5105, 0.9871, 0.0849], ["Ge", 0.7484, 0.2527, 0.0857], ["Ge", 0.4978, 0.5074, 0.0832], ["Ge", 0.7558, 0.7526, 0.0791], ["Ge", 0.1364, 0.3695, 0.0448], ["Ge", 0.3644, 0.0966, 0.0489], ["Ge", 0.1288, 0.8635, 0.0385], ["Ge", 0.3801, 0.617, 0.0324], ["Ge", 0.6217, 0.3786, 0.0438], ["Ge", 0.8675, 0.1236, 0.044], ["Ge", 0.6363, 0.8873, 0.0341], ["Ge", 0.8923, 0.6311, 0.0352], ["Ge", 0.9936, 0.2559, 0.0057], ["Ge", 0.2895, 0.9539, 0.9961], ["Ge", 0.0078, 0.7684, 0.9837], ["Ge", 0.2856, 0.4333, 0.9951], ["Ge", 0.4822, 0.2343, 0.0144], ["Ge", 0.7128, 0.0827, 0.9911], ["Ge", 0.4996, 0.769, 0.9893], ["Ge", 0.7799, 0.4729, 0.0008], ["O", 0.0765, 0.931, 0.8917], ["O", 0.1033, 0.516, 0.8404], ["O", 0.2615, 0.3031, 0.4759], ["In", 0.7553, 0.0295, 0.4833], ["N", 0.7741, 0.2437, 0.4755], ["O", 0.7476, 0.7224, 0.8707], ["O", 0.3992, 0.5546, 0.4764], ["In", 0.3981, 0.7148, 0.5075], ["O", 0.3751, 0.6621, 0.6739], ["Si", 0.6119, 0.5536, 0.9355], ["O", 0.316, 0.2809, 0.565], ["O", 0.1202, 0.4891, 0.6942], ["O", 0.036, 0.741, 0.8223], ["Si", 0.1521, 0.9117, 0.7387], ["In", 0.1673, 0.8611, 0.8404], ["In", 0.0494, 0.3325, 0.8402], ["O", 0.4851, 0.0015, 0.8397], ["N", 0.0438, 0.2101, 0.9533], ["In", 0.1992, 0.4419, 0.7501], ["O", 0.4794, 0.8587, 0.5328], ["O", 0.7462, 0.5138, 0.9486], ["In", 0.446, 0.9794, 0.9019], ["Si", 0.887, 0.0872, 0.824], ["In", 0.5872, 0.2515, 0.6471], ["Si", 0.0659, 0.4011, 0.6587], ["Si", 0.1174, 0.7663, 0.5543], ["O", 0.4072, 0.3303, 0.8414], ["Si", 0.0383, 0.6008, 0.8095], ["In", 0.9423, 0.3599, 0.9292], ["O", 0.5492, 0.0952, 0.6174], ["N", 0.9677, 0.4919, 0.4704], ["O", 0.8939, 0.5766, 0.8105], ["N", 0.8824, 0.3729, 0.8693], ["O", 0.8315, 0.0778, 0.8691], ["In", 0.2077, 0.9207, 0.6208], ["O", 0.8005, 0.0202, 0.6547], ["O", 0.1195, 0.9084, 0.5611], ["Si", 0.4264, 0.06, 0.802], ["Si", 0.6845, 0.7498, 0.6149], ["In", 0.5543, 0.4924, 0.5876], ["O", 0.4719, 0.7508, 0.7393], ["O", 0.0955, 0.5927, 0.7648], ["In", 0.8837, 0.3657, 0.5004], ["In", 0.4708, 0.5128, 0.6913], ["O", 0.6353, 0.8829, 0.6041], ["O", 0.3189, 0.7193, 0.8249], ["Si", 0.362, 0.7249, 0.8722], ["O", 0.0528, 0.2701, 0.6751], ["In", 0.4567, 0.927, 0.6167], ["In", 0.7803, 0.281, 0.7464], ["N", 0.825, 0.7445, 0.5921], ["Si", 0.3224, 0.2292, 0.8591], ["N", 0.7974, 0.0942, 0.9453], ["In", 0.7275, 0.3059, 0.843], ["O", 0.156, 0.9367, 0.7874], ["In", 0.1099, 0.585, 0.4959], ["O", 0.633, 0.5684, 0.7141], ["O", 0.5966, 0.6347, 0.8118], ["N", 0.1615, 0.0539, 0.7225], ["In", 0.1495, 0.1305, 0.7792], ["N", 0.8966, 0.8596, 0.9594], ["O", 0.7379, 0.4755, 0.598], ["In", 0.9096, 0.8109, 0.7803], ["Si", 0.4777, 0.9939, 0.5172], ["N", 0.6653, 0.3801, 0.789], ["Si", 0.7235, 0.0857, 0.9019], ["O", 0.3646, 0.0574, 0.5406], ["In", 0.6425, 0.7857, 0.7159], ["O", 0.9841, 0.5472, 0.919], ["Si", 0.1789, 0.8802, 0.9235], ["In", 0.0228, 0.0974, 0.6854], ["In", 0.5089, 0.2767, 0.9297], ["O", 0.7588, 0.2488, 0.6138], ["N", 0.9283, 0.4471, 0.6382], ["O", 0.8462, 0.9896, 0.5503], ["O", 0.0218, 0.1382, 0.8262], ["O", 0.5052, 0.3606, 0.4616], ["O", 0.1875, 0.4708, 0.5367], ["O", 0.0412, 0.9541, 0.6456], ["O", 0.5052, 0.7492, 0.8716], ["N", 0.363, 0.2946, 0.9807], ["O", 0.1396, 0.1555, 0.5441], ["In", 0.4713, 0.0578, 0.7174], ["O", 0.4005, 0.5666, 0.558], ["In", 0.8613, 0.5649, 0.875], ["O", 0.843, 0.4472, 0.7291], ["O", 0.9611, 0.6805, 0.6695], ["O", 0.1222, 0.1292, 0.4452], ["O", 0.3271, 0.6088, 0.8955], ["O", 0.8685, 0.1143, 0.7219], ["O", 0.8103, 0.1895, 0.8016], ["In", 0.7353, 0.8164, 0.9331], ["N", 0.2931, 0.853, 0.8884], ["O", 0.4242, 0.1976, 0.6825], ["O", 0.6477, 0.2047, 0.8883], ["In", 0.4832, 0.3444, 0.7856], ["N", 0.4781, 0.403, 0.6396], ["O", 0.5206, 0.4528, 0.9469], ["O", 0.7749, 0.7237, 0.7546], ["N", 0.3791, 0.1631, 0.9017], ["N", 0.412, 0.8884, 0.9663], ["O", 0.4976, 0.1636, 0.7761], ["O", 0.7413, 0.8141, 0.4791], ["O", 0.537, 0.366, 0.5428], ["Si", 0.7509, 0.0689, 0.6972], ["O", 0.5794, 0.6644, 0.6041], ["In", 0.0198, 0.0294, 0.5261], ["O", 0.1186, 0.3126, 0.7812], ["N", 0.2375, 0.8051, 0.7164], ["Si", 0.6168, 0.6682, 0.8587], ["In", 0.9563, 0.6149, 0.6073], ["In", 0.8327, 0.8022, 0.5327], ["In", 0.2507, 0.5596, 0.5921], ["In", 0.7045, 0.0572, 0.5866], ["O", 0.6774, 0.196, 0.6988], ["O", 0.2215, 0.7171, 0.5261], ["In", 0.8892, 0.85, 0.6494], ["N", 0.1352, 0.7541, 0.948], ["O", 0.6201, 0.6135, 0.453], ["N", 0.1253, 0.6958, 0.5996], ["N", 0.7328, 0.7423, 0.6639], ["O", 0.8734, 0.9648, 0.8028], ["In", 0.105, 0.6786, 0.7059], ["O", 0.0211, 0.8438, 0.732], ["O", 0.4447, 0.0052, 0.4703], ["In", 0.9756, 0.0288, 0.9404], ["O", 0.6224, 0.5461, 0.8851], ["N", 0.8843, 0.3612, 0.9876], ["N", 0.177, 0.4006, 0.6222], ["Si", 0.833, 0.37, 0.6017], ["In", 0.7336, 0.5477, 0.7715], ["N", 0.1944, 0.002, 0.954], ["N", 0.5952, 0.6975, 0.9511], ["O", 0.3023, 0.1318, 0.8203], ["N", 0.6096, 0.0695, 0.5265], ["N", 0.3845, 0.4759, 0.7515], ["In", 0.1621, 0.589, 0.9199], ["O", 0.6403, 0.9658, 0.9051], ["O", 0.2557, 0.1128, 0.6105], ["In", 0.2282, 0.197, 0.942], ["O", 0.0013, 0.7246, 0.5284], ["In", 0.425, 0.6354, 0.7846], ["O", 0.3881, 0.977, 0.7651], ["In", 0.601, 0.2494, 0.5018], ["In", 0.8029, 0.5607, 0.6807], ["Si", 0.275, 0.1443, 0.5629], ["O", 0.1956, 0.4401, 0.952], ["In", 0.3694, 0.405, 0.5145], ["O", 0.1923, 0.2721, 0.8736], ["In", 0.1045, 0.3322, 0.5665], ["N", 0.132, 0.6303, 0.4361], ["N", 0.9386, 0.9868, 0.4729], ["Si", 0.378, 0.7791, 0.7019], ["N", 0.6448, 0.0988, 0.4348], ["N", 0.5812, 0.1668, 0.9776], ["In", 0.324, 0.2805, 0.6362], ["N", 0.9226, 0.3473, 0.5608], ["O", 0.4509, 0.8918, 0.6822], ["O", 0.3353, 0.7931, 0.4548], ["O", 0.657, 0.9783, 0.7185]]}, "structure_after_r2scan": {"lattice_angstrom": [[11.361, 0.0, 0.0], [0.0, 11.361, 0.0], [0.0, 0.0, 33.528]], "sites_fractional": [["Ge", 0.0148, 0.0296, 0.4263], ["Ge", 0.2253, 0.2439, 0.4315], ["Ge", 0.0131, 0.5319, 0.42], ["Ge", 0.2455, 0.7338, 0.4202], ["Ge", 0.5106, 0.0284, 0.422], ["Ge", 0.7347, 0.2361, 0.4221], ["Ge", 0.5053, 0.5183, 0.4396], ["Ge", 0.7143, 0.736, 0.4331], ["Ge", 0.1194, 0.376, 0.3837], ["Ge", 0.367, 0.1405, 0.3842], ["Ge", 0.1271, 0.8834, 0.3828], ["Ge", 0.3838, 0.6128, 0.3808], ["Ge", 0.6235, 0.3865, 0.3829], ["Ge", 0.8774, 0.1284, 0.3794], ["Ge", 0.6122, 0.8712, 0.3848], ["Ge", 0.8652, 0.6411, 0.3838], ["Ge", 0.002, 0.2529, 0.3385], ["Ge", 0.2529, 0.0056, 0.3403], ["Ge", 0.9996, 0.7573, 0.3408], ["Ge", 0.2499, 0.4941, 0.3402], ["Ge", 0.5007, 0.256, 0.3409], ["Ge", 0.7473, 0.9945, 0.3413], ["Ge", 0.4991, 0.7459, 0.3392], ["Ge", 0.7514, 0.5051, 0.3401], ["Ge", 0.125, 0.125, 0.2965], ["Ge", 0.375, 0.375, 0.2965], ["Ge", 0.125, 0.625, 0.2965], ["Ge", 0.375, 0.875, 0.2965], ["Ge", 0.625, 0.125, 0.2965], ["Ge", 0.875, 0.375, 0.2965], ["Ge", 0.625, 0.625, 0.2965], ["Ge", 0.875, 0.875, 0.2965], ["Ge", 0.0, 0.0, 0.2541], ["Ge", 0.25, 0.25, 0.2541], ["Ge", 0.0, 0.5, 0.2541], ["Ge", 0.25, 0.75, 0.2541], ["Ge", 0.5, 0.0, 0.2541], ["Ge", 0.75, 0.25, 0.2541], ["Ge", 0.5, 0.5, 0.2541], ["Ge", 0.75, 0.75, 0.2541], ["Ge", 0.125, 0.375, 0.2118], ["Ge", 0.375, 0.125, 0.2118], ["Ge", 0.125, 0.875, 0.2118], ["Ge", 0.375, 0.625, 0.2118], ["Ge", 0.625, 0.375, 0.2118], ["Ge", 0.875, 0.125, 0.2118], ["Ge", 0.625, 0.875, 0.2118], ["Ge", 0.875, 0.625, 0.2118], ["Ge", 0.0, 0.25, 0.1694], ["Ge", 0.25, 0.0, 0.1694], ["Ge", 0.0, 0.75, 0.1694], ["Ge", 0.25, 0.5, 0.1694], ["Ge", 0.5, 0.25, 0.1694], ["Ge", 0.75, 0.0, 0.1694], ["Ge", 0.5, 0.75, 0.1694], ["Ge", 0.75, 0.5, 0.1694], ["Ge", 0.125, 0.125, 0.1271], ["Ge", 0.375, 0.375, 0.1271], ["Ge", 0.125, 0.625, 0.1271], ["Ge", 0.375, 0.875, 0.1271], ["Ge", 0.625, 0.125, 0.1271], ["Ge", 0.875, 0.375, 0.1271], ["Ge", 0.625, 0.625, 0.1271], ["Ge", 0.875, 0.875, 0.1271], ["Ge", 0.001, 0.997, 0.0833], ["Ge", 0.2499, 0.2437, 0.0874], ["Ge", 0.0016, 0.5032, 0.0832], ["Ge", 0.2516, 0.7402, 0.0816], ["Ge", 0.5073, 0.9896, 0.0853], ["Ge", 0.7468, 0.2547, 0.0856], ["Ge", 0.4964, 0.5094, 0.0833], ["Ge", 0.7538, 0.7559, 0.0797], ["Ge", 0.1307, 0.3684, 0.0457], ["Ge", 0.3628, 0.1012, 0.0491], ["Ge", 0.1283, 0.8686, 0.0401], ["Ge", 0.3767, 0.6194, 0.0321], ["Ge", 0.6195, 0.3815, 0.0436], ["Ge", 0.8649, 0.1242, 0.0436], ["Ge", 0.6311, 0.8889, 0.0345], ["Ge", 0.8889, 0.6344, 0.0359], ["Ge", 0.9874, 0.2589, 0.0059], ["Ge", 0.2869, 0.9592, 0.9974], ["Ge", 0.0034, 0.7755, 0.987], ["Ge", 0.2764, 0.4364, 0.9966], ["Ge", 0.4781, 0.2402, 0.0151], ["Ge", 0.7061, 0.0845, 0.9922], ["Ge", 0.4953, 0.7725, 0.9904], ["Ge", 0.7778, 0.4774, 0.0016], ["O", 0.0705, 0.9343, 0.8934], ["O", 0.0965, 0.5116, 0.8359], ["O", 0.2626, 0.3044, 0.4772], ["In", 0.7521, 0.0367, 0.4831], ["N", 0.7738, 0.2527, 0.4771], ["O", 0.7424, 0.729, 0.8699], ["O", 0.4064, 0.5682, 0.4795], ["In", 0.3928, 0.7264, 0.5105], ["O", 0.3649, 0.6623, 0.672], ["Si", 0.6111, 0.559, 0.9364], ["O", 0.3128, 0.293, 0.5642], ["O", 0.116, 0.484, 0.6944], ["O", 0.0261, 0.7398, 0.8231], ["Si", 0.1378, 0.9067, 0.7389], ["In", 0.1569, 0.8609, 0.8418], ["In", 0.04, 0.3319, 0.8396], ["O", 0.4774, 0.0077, 0.8398], ["N", 0.0381, 0.2142, 0.9533], ["In", 0.1892, 0.4441, 0.7517], ["O", 0.4636, 0.8756, 0.5388], ["O", 0.7458, 0.52, 0.9493], ["In", 0.4384, 0.9844, 0.9025], ["Si", 0.8746, 0.0884, 0.8243], ["In", 0.5715, 0.2514, 0.6467], ["Si", 0.0592, 0.3964, 0.6594], ["Si", 0.1093, 0.7746, 0.5551], ["O", 0.3995, 0.3319, 0.8424], ["Si", 0.0274, 0.6013, 0.808], ["In", 0.9446, 0.3715, 0.9296], ["O", 0.544, 0.0952, 0.6166], ["N", 0.9597, 0.5083, 0.4711], ["O", 0.8826, 0.5801, 0.8091], ["N", 0.8762, 0.3792, 0.8697], ["O", 0.8233, 0.077, 0.8699], ["In", 0.2034, 0.934, 0.6203], ["O", 0.8086, 0.0193, 0.6596], ["O", 0.1133, 0.9175, 0.5616], ["Si", 0.4175, 0.0641, 0.8019], ["Si", 0.6814, 0.7533, 0.6121], ["In", 0.5417, 0.4957, 0.5893], ["O", 0.4597, 0.7528, 0.7373], ["O", 0.0834, 0.5956, 0.7631], ["In", 0.8657, 0.3896, 0.5009], ["In", 0.4555, 0.5122, 0.6924], ["O", 0.6371, 0.8891, 0.6027], ["O", 0.3121, 0.7244, 0.826], ["Si", 0.3556, 0.7295, 0.8734], ["O", 0.0599, 0.2619, 0.6738], ["In", 0.4551, 0.9266, 0.6125], ["In", 0.7655, 0.2834, 0.748], ["N", 0.8219, 0.7424, 0.5905], ["Si", 0.3133, 0.231, 0.8597], ["N", 0.7903, 0.0948, 0.946], ["In", 0.7197, 0.3123, 0.8446], ["O", 0.1462, 0.9319, 0.7877], ["In", 0.1043, 0.5979, 0.4961], ["O", 0.6187, 0.5712, 0.713], ["O", 0.587, 0.6381, 0.8125], ["N", 0.1419, 0.0489, 0.7228], ["In", 0.1386, 0.1266, 0.7795], ["N", 0.8928, 0.8671, 0.962], ["O", 0.716, 0.4708, 0.6164], ["In", 0.8955, 0.8092, 0.7819], ["Si", 0.4703, 0.0051, 0.517], ["N", 0.6548, 0.3851, 0.7903], ["Si", 0.716, 0.0885, 0.9027], ["O", 0.352, 0.0747, 0.5348], ["In", 0.6316, 0.7855, 0.7134], ["O", 0.9823, 0.5558, 0.9164], ["Si", 0.1738, 0.8855, 0.9254], ["In", 0.0039, 0.0941, 0.6854], ["In", 0.5018, 0.2809, 0.9307], ["O", 0.7553, 0.2455, 0.61], ["N", 0.9211, 0.4393, 0.6419], ["O", 0.8412, 0.9977, 0.5482], ["O", 0.0099, 0.1389, 0.826], ["O", 0.5003, 0.3719, 0.4607], ["O", 0.1789, 0.4783, 0.536], ["O", 0.0367, 0.9513, 0.6457], ["O", 0.499, 0.7525, 0.8729], ["N", 0.3579, 0.301, 0.9811], ["O", 0.1269, 0.1705, 0.544], ["In", 0.4573, 0.0571, 0.7164], ["O", 0.3902, 0.5697, 0.5601], ["In", 0.8527, 0.5705, 0.8746], ["O", 0.825, 0.4481, 0.7281], ["O", 0.9482, 0.6732, 0.6677], ["O", 0.1219, 0.1304, 0.4465], ["O", 0.3197, 0.6135, 0.8966], ["O", 0.8538, 0.1233, 0.7252], ["O", 0.7967, 0.1926, 0.8035], ["In", 0.7311, 0.8246, 0.9357], ["N", 0.2859, 0.857, 0.8896], ["O", 0.4092, 0.1956, 0.681], ["O", 0.6408, 0.2082, 0.8893], ["In", 0.4733, 0.3483, 0.7867], ["N", 0.4629, 0.4038, 0.6402], ["O", 0.52, 0.4574, 0.9471], ["O", 0.7586, 0.7291, 0.7546], ["N", 0.3711, 0.1672, 0.9024], ["N", 0.4081, 0.8926, 0.9672], ["O", 0.486, 0.1677, 0.775], ["O", 0.7346, 0.8235, 0.479], ["O", 0.5401, 0.3779, 0.5417], ["Si", 0.7416, 0.0717, 0.6989], ["O", 0.5781, 0.6714, 0.5965], ["In", 0.0194, 0.034, 0.5234], ["O", 0.1134, 0.3091, 0.7809], ["N", 0.2245, 0.8021, 0.7155], ["Si", 0.6114, 0.674, 0.8591], ["In", 0.9468, 0.6025, 0.6039], ["In", 0.8282, 0.8097, 0.5321], ["In", 0.2389, 0.5651, 0.5925], ["In", 0.6973, 0.0666, 0.5832], ["O", 0.6671, 0.1981, 0.6971], ["O", 0.2175, 0.7254, 0.5286], ["In", 0.8861, 0.8435, 0.6483], ["N", 0.1317, 0.7615, 0.9512], ["O", 0.6288, 0.615, 0.4516], ["N", 0.1087, 0.6963, 0.5988], ["N", 0.7222, 0.7417, 0.6616], ["O", 0.8619, 0.9671, 0.8022], ["In", 0.0911, 0.6755, 0.7041], ["O", 0.0076, 0.8372, 0.7328], ["O", 0.4505, 0.9936, 0.4697], ["In", 0.9689, 0.0343, 0.9413], ["O", 0.6226, 0.5518, 0.8857], ["N", 0.8831, 0.3678, 0.9877], ["N", 0.1636, 0.4046, 0.621], ["Si", 0.8219, 0.3748, 0.6067], ["In", 0.7214, 0.5517, 0.7702], ["N", 0.1908, 0.0076, 0.9554], ["N", 0.5942, 0.7025, 0.9524], ["O", 0.2935, 0.1341, 0.8205], ["N", 0.6017, 0.0795, 0.5261], ["N", 0.3745, 0.4809, 0.7528], ["In", 0.1587, 0.5983, 0.9237], ["O", 0.6315, 0.9697, 0.9062], ["O", 0.2516, 0.1204, 0.6072], ["In", 0.2234, 0.2008, 0.9436], ["O", 0.9979, 0.7411, 0.5259], ["In", 0.4163, 0.6431, 0.7848], ["O", 0.3778, 0.9799, 0.7652], ["In", 0.5943, 0.2563, 0.499], ["In", 0.7843, 0.5545, 0.6771], ["Si", 0.267, 0.1593, 0.56], ["O", 0.1836, 0.445, 0.9539], ["In", 0.3659, 0.4149, 0.5146], ["O", 0.1827, 0.2734, 0.8735], ["In", 0.0867, 0.3463, 0.5648], ["N", 0.1348, 0.6302, 0.4361], ["N", 0.9341, 0.99, 0.4715], ["Si", 0.3649, 0.7797, 0.7], ["N", 0.6361, 0.1161, 0.4382], ["N", 0.5757, 0.1701, 0.9784], ["In", 0.3072, 0.2851, 0.6358], ["N", 0.9048, 0.4022, 0.5631], ["O", 0.4359, 0.8931, 0.6797], ["O", 0.3269, 0.7986, 0.4577], ["O", 0.6434, 0.9802, 0.7172]]}, "definitions": "The barrier for holes is the channel's valence edge less the insulator's, and that for electrons is the insulator's conduction edge less the channel's. By our own rule, the glass's valence edge passes over one filled level for every 20 anions, which in oxides usually puts it 0.2 to 0.7 eV under the highest, and with nitrogen can put it further. Its conduction edge passes over up to as many empty levels that are spread over fewer than ten atoms.", "notes_on_the_results": {"why_null": "Most of this design's stacks have no gap, so charge can cross their interfaces and pin the line-up. The mean barriers are left null, as are those of each stack with no gap."}, "run_times": ["r²SCAN and HSE06 on the channel's crystal in our DFT code (8 atoms): 44 s on 16 vCPUs (Intel Xeon).", "melt, quench and vibrations of the glass with PET-MAD, 6 runs (122 atoms): 1,439 to 3,955 s each on 4 vCPUs (AMD EPYC, Intel Xeon).", "r²SCAN relaxation of the glass in our DFT code, 6 runs (122 atoms): 338 to 1,231 s each on 16 vCPUs (Intel Xeon).", "levels of the glass in our DFT code, once with HSE06 and twice with dielectric-dependent PBE0, 5 runs (122 atoms): 363 to 895 s each on 16 vCPUs (AMD EPYC, Intel Xeon).", "melt and quench of the insulator on the channel with PET-MAD, 10 runs (248 atoms): 619 to 1,505 s each on 16 vCPUs (AMD EPYC, Intel Xeon).", "r²SCAN relaxation of the stack in our DFT code, 10 runs (248 atoms): 288 to 809 s each on 16 vCPUs (AMD EPYC, Intel Xeon)."]}